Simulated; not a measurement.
{"formula": "Hf2ZrPdCu2Al3", "space_group": "Amm2", "property": "relaxed structure and formation energy", "method": {"name": "r²SCAN", "program": "dft", "known_error": "On alloys and other crystals with few anions or none in our tests, it missed measured formation enthalpies by 0.05 eV per atom and volumes by 1.5% on average. Its competing phases and elements may have used any of our builds. Put on one zero, their energies agreed within 0.13 meV per atom in nine of ten, but about one magnetic run in fifty ended in another state."}, "notes": ["A learned potential took the relaxation's first steps, and DFT finished it. No distortion of lower symmetry was looked for, except any that an order of spins or orbitals brings, so the crystal may be unstable against one.", "The values with spin–orbit coupling rest on a further run, with no atom moved. All the others leave it out.", "The hull is built from a list of measured and predicted phases of these elements, in the same method. Most of those were relaxed by a learned potential and then loosely by DFT, which in a few left the potential's cell as it was.", "In our tests the cohesive energies of 22 transition metals missed by 0.4 eV per atom on average, and a compound carries its elements' errors in proportion.", "The states at the Fermi level are averaged over about 0.1 eV.", "A label such as Al1 counts that element's sites, in the structure's order.", "Our list of phases has no other structure of this formula, so none was compared."], "structure": {"cell": {"a": 4.044, "b": 11.36, "c": 6.51}, "sites": [["Hf", "4d", 0, 0.2117, 0], ["Zr", "2a", 0, 0, 0.3643], ["Pd", "2a", 0, 0, 0.7932], ["Cu", "4e", 0.5, 0.1685, 0.2869], ["Al", "2b", 0.5, 0, 0.0389], ["Al", "4e", 0.5, 0.1245, 0.6624]], "relaxed_in": "r²SCAN", "before_relaxation": {"source": "a calculated one from the Open Quantum Materials Database", "space_group": "Amm2", "cell": {"a": 4.048, "b": 11.4, "c": 6.532}, "sites": [["Hf", "4d", 0, 0.2119, 0], ["Zr", "2a", 0, 0, 0.3636], ["Pd", "2a", 0, 0, 0.7939], ["Cu", "4e", 0.5, 0.169, 0.2862], ["Al", "2b", 0.5, 0, 0.0395], ["Al", "4e", 0.5, 0.1242, 0.6615]]}}, "values": {"formation_energy_eV_per_atom": -0.59, "energy_above_hull_meV_per_atom": 0, "cohesive_energy_eV_per_atom": 5.15, "band_gap_eV": 0.0, "states_at_fermi_level_per_eV_per_atom": 0.39, "unenhanced_sommerfeld_coefficient_mJ_per_K2_per_mol_of_atoms": 0.91, "density_g_per_cm3": 8.47, "volume_Å3_per_atom": 16.61, "magnetic_order": "none", "formation_energy_with_spin_orbit_eV_per_atom": -0.59, "band_gap_with_spin_orbit_eV": 0.0, "states_at_fermi_level_with_spin_orbit_per_eV_per_atom": 0.39, "dimensions_of_bonding": 3, "is_polar": true, "nearest_neighbours_Å": {"Cu–Al": 2.49, "Pd–Al": 2.58, "Hf–Pd": 2.76, "Zr–Pd": 2.79}, "neighbours": {"Hf": "1 Pd at 2.76 Å, 4 Cu at 2.80 Å, 6 Al (2 at 2.94 and 4 at 3.15 Å), 2 Hf at 3.37 Å and 2 Zr at 3.38 and 3.39 Å", "Zr": "1 Pd at 2.79 Å, 4 Cu at 2.83 Å, 6 Al (2 at 2.93 and 4 at 3.14 Å) and 4 Hf (2 at 3.38 and 2 at 3.39 Å)", "Pd": "6 Al (2 at 2.58 and 4 at 2.61 Å), 2 Hf at 2.76 Å and 1 Zr at 2.79 Å", "Cu": "3 Al (1 at 2.49 and 2 at 2.50 Å), 4 Hf at 2.80 Å and 2 Zr at 2.83 Å", "Al1": "2 Cu at 2.50 Å, 2 Pd at 2.58 Å, 2 Al at 2.83 Å, 2 Zr at 2.93 Å and 4 Hf at 3.15 Å", "Al2": "2 Cu at 2.49 and 2.50 Å, 2 Pd at 2.61 Å, 2 Al at 2.83 Å, 4 Hf (2 at 2.94 and 2 at 3.15 Å) and 2 Zr at 3.14 Å"}, "shortest_distances_of_other_pairs_Å": {"Cu–Cu": 3.74}, "lowest_mixture_of_other_formulas": [{"formula": "Hf3PdCu2Al3", "space_group": "P-62m", "share_of_atoms": 0.667, "formation_energy_eV_per_atom": -0.579, "structure_is_from": "our own calculations"}, {"formula": "Zr3PdCu2Al3", "space_group": "P-62m", "share_of_atoms": 0.333, "formation_energy_eV_per_atom": -0.611, "structure_is_from": "OQMD"}], "energy_above_that_mixture_meV_per_atom": -1}, "notes_on_the_results": {"notes": ["The formation energy is relative to hcp Hf, ω-Zr (lower in r²SCAN than its usual form), fcc Pd (ferromagnetic in r²SCAN, unlike the real metal; the moments lower that metal by about 10 meV per Pd atom), fcc Cu and fcc Al.", "No lower state came from starting with parallel spins."]}, "run_times": {"relaxation_and_ground_state": ["The learned potential PET-MAD, first guess at the structure, which DFT may not use (9 atoms): 15 s on 4 vCPUs (AMD EPYC).", "r²SCAN single point, 5 runs (9 atoms): from 15 s (224 k-points, light settings) to 41 s (648 k-points) on 4 vCPUs (AMD EPYC), summing to 2.4 min.", "r²SCAN relaxation, 2 runs (9 atoms): 13 s (240 k-points, 5 steps) and 19 s (648 k-points, 4 steps) on 16 vCPUs (AMD EPYC).", "r²SCAN single point with band energies (9 atoms, 300 k-points, bands at 237 k-points): 18 s on 16 vCPUs (AMD EPYC).", "r²SCAN single point with density of states (9 atoms, 175 k-points, 1,400-point k-mesh for the density of states): 15 s on 16 vCPUs (AMD EPYC).", "r²SCAN+SOC single point with density of states (9 atoms, 175 k-points, 1,400-point k-mesh for the density of states): 41 s on 16 vCPUs (AMD EPYC).", "Together these used 39 vCPU-minutes."]}}